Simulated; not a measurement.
{"formula": "LaY3In2", "space_group": "Pmc2_1", "property": "electric field gradients and quadrupole couplings", "method": {"name": "r²SCAN", "program": "dft", "known_error": "In our tests on 74 crystals, none a known magnet or with a U, 83 quadrupole couplings lay typically 10% from the measured ones, but small ones can be far off, and in four salts with nearly degenerate d orbitals Fe's Mössbauer splittings were mostly 1.6 to 3 times too large."}, "notes": ["The gradients are for atoms at rest. Vzz is the tensor's principal value of largest size. A coupling is the size of eQVzz/h, for the isotope's tabulated quadrupole moment Q (Stone, IAEA, INDC(NDS)-0833, 2021). A site's number counts its element's sites in the structure's order.", "Spin–orbit coupling is left out, which can move the gradients at and beside In. In our tests it moved some heavy elements' by next to nothing, and Bi's in Bi₂Se₃ by over half.", "The gradients are those of the magnetic state, whose order, uneven filling of the orbitals or slight distortion can give a site a gradient or an asymmetry that the structure's symmetry forbids. Where it makes a site's atoms differ, the largest is given. An NQR line leaves out the hyperfine field of that order, which would split it.", "The remaining notes are on the crystal's structure and ground state.", "r²SCAN can give a metal moments that are too large, or that the real one lacks, and can choose the wrong order."], "caution": "Some of these results are doubtful; see the notes after them.", "values": {"sites": {"La": {"Vzz_1e21_V_per_m2": 9.32, "asymmetry": 0.09, "isotope": "139La", "quadrupole_coupling_size_MHz": 46.4, "highest_NQR_line_MHz": 9.94}, "Y1": {"Vzz_1e21_V_per_m2": 2.58, "asymmetry": 0.0}, "Y2": {"Vzz_1e21_V_per_m2": 1.1, "asymmetry": 0.01}, "Y3": {"Vzz_1e21_V_per_m2": -2.61, "asymmetry": 0.21}, "In1": {"Vzz_1e21_V_per_m2": -3.54, "asymmetry": 0.58, "Vzz_axis": "along b (towards a neighbouring Y)", "isotope": "115In", "quadrupole_coupling_size_MHz": 66.1, "highest_NQR_line_MHz": 10.7}, "In2": {"Vzz_1e21_V_per_m2": 3.43, "asymmetry": 0.96, "Vzz_axis": "at 77° to its shortest bond (to Y)", "isotope": "115In", "quadrupole_coupling_size_MHz": 64.1, "highest_NQR_line_MHz": 9.83}}}, "structure": {"cell": {"a": 5.452, "b": 9.486, "c": 6.851}, "sites": [["La", "2a", 0, 0.01, 0], ["Y", "2a", 0, 0.3357, 0.2663], ["Y", "2b", 0.5, 0.1692, 0.7396], ["Y", "2b", 0.5, 0.4873, 0.0046], ["In", "2a", 0, 0.3397, 0.7563], ["In", "2b", 0.5, 0.1737, 0.2498]], "relaxed_in": "r²SCAN", "starting_structure": "a calculated one from the Alexandria database"}, "ground_state": {"method": "r²SCAN", "program": "dft", "energy_above_hull_meV_per_atom": 14, "magnetic_order": "ferromagnetic"}, "notes_on_the_results": {"notes": ["By Löwdin's projections, In1's p orbital along the axis of Vzz holds 0.90 electrons, and the two across it 0.90 each on average; In2's p orbital along the axis of Vzz holds 0.88 electrons, and the two across it 0.90 each on average. These counts move charge from anions to cations, so they compare only between sites with like neighbours, and to about 0.03 electron. In our tests an imbalance of under 0.2 electron followed the gradient poorly.", "At La, Y1, Y2 and Y3, a coarser mesh of k-points may change the gradient by up to a quarter, or by 0.04 × 10²¹ V/m² where it is small.", "Where the asymmetry is near 1, Vzz's sign and axis say little.", "The remaining notes are on the crystal's structure and ground state.", "The crystal's relaxation moved far from the starting structure."]}, "run_times": {"this_property": ["r²SCAN single point with electric field gradients, 2 runs (12 atoms, spin-polarised): 87 s (240 k-points) and 2.5 min (540 k-points) on 16 vCPUs (AMD EPYC).", "r²SCAN single point (12 atoms, 280 k-points, spin-polarised): 1.9 min on 16 vCPUs (AMD EPYC).", "Together these used 95 vCPU-minutes."]}}